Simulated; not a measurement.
{"formula": "Sr3Sc4O9", "space_group": "R3", "property": "shifts of the vibrations at Γ with pressure", "method": {"name": "harmonic modes at Γ, from force constants by perturbation theory in r²SCAN, in cells with 2% less and more volume, with the shape and atoms relaxed", "program": "The DFT code, with our own scripts for the modes and their slopes", "known_error": "In our tests on 14 insulators without moments, half of 62 measured slopes, all under 10 cm⁻¹ per GPa, were met within 0.4, and nine in ten within 1.1."}, "notes": ["A Grüneisen parameter is −d ln ν/d ln V, and a slope is that times the frequency over the bulk modulus, both at zero pressure and 0 K.", "Under 50 cm⁻¹ neither a Grüneisen parameter nor a slope counts as a value, since a small error in the forces can change them much.", "In our tests, two codes' Grüneisen parameters differed by up to 0.15 for lines above 170 cm⁻¹, and mostly by up to 0.4 for those from 90 to 150, and none under 90 was compared. For a line near 90 cm⁻¹ that pressure softens fast, they were −5.9 and −4.4.", "Polar modes are taken at their transverse frequencies.", "Wavevectors q are in the reciprocal axes of the conventional cell.", "The remaining notes are on the crystal's structure and ground state.", "The gap in r²SCAN is typically 20 to 30% too narrow, by our tests."], "caution": "Some of these results are doubtful; see the notes after them.", "structure": {"cell": {"a": 5.671, "c": 23.6}, "sites": [["Sr", "3a", 0, 0, 0], ["Sr", "3a", 0, 0, 0.1686], ["Sr", "3a", 0, 0, 0.5774], ["Sc", "3a", 0, 0, 0.3029], ["Sc", "3a", 0, 0, 0.4276], ["Sc", "3a", 0, 0, 0.7415], ["Sc", "3a", 0, 0, 0.8669], ["O", "9b", 0.0127, 0.5733, 0.0294], ["O", "9b", 0.1068, 0.3347, 0.9182], ["O", "9b", 0.1151, 0.7735, 0.4763]], "relaxed_in": "r²SCAN", "starting_structure": "a calculated one from the Alexandria database"}, "values": {"highest_mode_slope_cm-1_per_GPa": 7.2, "highest_mode_gruneisen_parameter": 1.32, "least_gruneisen_parameter_of_modes_from_50_cm-1": 0.49, "modes": [{"frequency_cm-1": 40, "symmetry": "A", "allowed_in": "Raman and infrared", "gruneisen_parameter": null, "slope_cm-1_per_GPa": null, "kinetic_energy_and_motion": "Sr 78%, O 17%"}, {"frequency_cm-1": 106, "symmetry": "E", "allowed_in": "Raman and infrared", "gruneisen_parameter": 1.9, "slope_cm-1_per_GPa": 1.5, "kinetic_energy_and_motion": "O 52%, Sr 37%"}, {"frequency_cm-1": 115, "symmetry": "E", "allowed_in": "Raman and infrared", "gruneisen_parameter": 2.3, "slope_cm-1_per_GPa": 2.0, "kinetic_energy_and_motion": "Sr 82%"}, {"frequency_cm-1": 132, "symmetry": "A", "allowed_in": "Raman and infrared", "gruneisen_parameter": 2.2, "slope_cm-1_per_GPa": 2.2, "kinetic_energy_and_motion": "O 75%, Sr 23%"}, {"frequency_cm-1": 155, "symmetry": "A", "allowed_in": "Raman and infrared", "gruneisen_parameter": 1.6, "slope_cm-1_per_GPa": 1.9, "kinetic_energy_and_motion": "Sr 91%"}, {"frequency_cm-1": 157, "symmetry": "E", "allowed_in": "Raman and infrared", "gruneisen_parameter": 2.7, "slope_cm-1_per_GPa": 3.1, "kinetic_energy_and_motion": "Sr 84%"}, {"frequency_cm-1": 180, "symmetry": "E", "allowed_in": "Raman and infrared", "gruneisen_parameter": 3.86, "slope_cm-1_per_GPa": 5.2, "kinetic_energy_and_motion": "O 62%, Sr 22%, Sc 17%"}, {"frequency_cm-1": 184, "symmetry": "A", "allowed_in": "Raman and infrared", "gruneisen_parameter": 2.17, "slope_cm-1_per_GPa": 3.0, "kinetic_energy_and_motion": "Sr 45%, O 42%"}, {"frequency_cm-1": 204, "symmetry": "E", "allowed_in": "Raman and infrared", "gruneisen_parameter": 1.81, "slope_cm-1_per_GPa": 2.8, "kinetic_energy_and_motion": "O 71%, Sr 19%"}, {"frequency_cm-1": 210, "symmetry": "A", "allowed_in": "Raman and infrared", "gruneisen_parameter": 1.18, "slope_cm-1_per_GPa": 1.9, "kinetic_energy_and_motion": "O 77%, Sc 16%"}, {"frequency_cm-1": 228, "symmetry": "E", "allowed_in": "Raman and infrared", "gruneisen_parameter": 2.06, "slope_cm-1_per_GPa": 3.5, "kinetic_energy_and_motion": "Sc 56%, O 38%"}, {"frequency_cm-1": 245, "symmetry": "A", "allowed_in": "Raman and infrared", "gruneisen_parameter": 2.23, "slope_cm-1_per_GPa": 4.1, "kinetic_energy_and_motion": "Sc 76%, O 21%"}, {"frequency_cm-1": 264, "symmetry": "A", "allowed_in": "Raman and infrared", "gruneisen_parameter": 1.5, "slope_cm-1_per_GPa": 3.0, "kinetic_energy_and_motion": "O 94%"}, {"frequency_cm-1": 300, "symmetry": "A", "allowed_in": "Raman and infrared", "gruneisen_parameter": 1.94, "slope_cm-1_per_GPa": 4.4, "kinetic_energy_and_motion": "Sc 54%, O 44%; stretches Sc–O"}, {"frequency_cm-1": 301, "symmetry": "E", "allowed_in": "Raman and infrared", "gruneisen_parameter": 0.49, "slope_cm-1_per_GPa": 1.1, "kinetic_energy_and_motion": "O 65%, Sc 33%"}, {"frequency_cm-1": 317, "symmetry": "E", "allowed_in": "Raman and infrared", "gruneisen_parameter": 0.75, "slope_cm-1_per_GPa": 1.8, "kinetic_energy_and_motion": "Sc 71%, O 25%"}, {"frequency_cm-1": 346, "symmetry": "E", "allowed_in": "Raman and infrared", "gruneisen_parameter": 0.95, "slope_cm-1_per_GPa": 2.5, "kinetic_energy_and_motion": "O 59%, Sc 41%"}, {"frequency_cm-1": 354, "symmetry": "A", "allowed_in": "Raman and infrared", "gruneisen_parameter": 0.95, "slope_cm-1_per_GPa": 2.5, "kinetic_energy_and_motion": "Sc 55%, O 44%"}, {"frequency_cm-1": 367, "symmetry": "A", "allowed_in": "Raman and infrared", "gruneisen_parameter": 1.39, "slope_cm-1_per_GPa": 3.8, "kinetic_energy_and_motion": "Sc 71%, O 26%"}, {"frequency_cm-1": 368, "symmetry": "E", "allowed_in": "Raman and infrared", "gruneisen_parameter": 1.13, "slope_cm-1_per_GPa": 3.1, "kinetic_energy_and_motion": "O 84%, Sc 16%; stretches Sc–O"}, {"frequency_cm-1": 389, "symmetry": "E", "allowed_in": "Raman and infrared", "gruneisen_parameter": 0.98, "slope_cm-1_per_GPa": 2.9, "kinetic_energy_and_motion": "Sc 69%, O 30%"}, {"frequency_cm-1": 396, "symmetry": "E", "allowed_in": "Raman and infrared", "gruneisen_parameter": 0.76, "slope_cm-1_per_GPa": 2.2, "kinetic_energy_and_motion": "O 88%"}, {"frequency_cm-1": 461, "symmetry": "A", "allowed_in": "Raman and infrared", "gruneisen_parameter": 0.64, "slope_cm-1_per_GPa": 2.2, "kinetic_energy_and_motion": "O 82%, Sc 17%"}, {"frequency_cm-1": 474, "symmetry": "E", "allowed_in": "Raman and infrared", "gruneisen_parameter": 2.08, "slope_cm-1_per_GPa": 7.4, "kinetic_energy_and_motion": "O 91%; stretches Sc–O"}, {"frequency_cm-1": 499, "symmetry": "A", "allowed_in": "Raman and infrared", "gruneisen_parameter": 0.64, "slope_cm-1_per_GPa": 2.4, "kinetic_energy_and_motion": "O 69%, Sc 30%"}, {"frequency_cm-1": 511, "symmetry": "E", "allowed_in": "Raman and infrared", "gruneisen_parameter": 2.36, "slope_cm-1_per_GPa": 9.1, "kinetic_energy_and_motion": "O 96%; stretches Sc–O"}, {"frequency_cm-1": 521, "symmetry": "E", "allowed_in": "Raman and infrared", "gruneisen_parameter": 1.72, "slope_cm-1_per_GPa": 6.7, "kinetic_energy_and_motion": "O 95%; stretches Sc–O"}, {"frequency_cm-1": 599, "symmetry": "A", "allowed_in": "Raman and infrared", "gruneisen_parameter": 1.49, "slope_cm-1_per_GPa": 6.7, "kinetic_energy_and_motion": "O 97%; stretches Sc–O"}, {"frequency_cm-1": 673, "symmetry": "A", "allowed_in": "Raman and infrared", "gruneisen_parameter": 1.25, "slope_cm-1_per_GPa": 6.3, "kinetic_energy_and_motion": "O 92%; stretches Sc–O"}, {"frequency_cm-1": 732, "symmetry": "A", "allowed_in": "Raman and infrared", "gruneisen_parameter": 1.32, "slope_cm-1_per_GPa": 7.2, "kinetic_energy_and_motion": "O 92%; stretches Sc–O"}], "bulk_modulus_GPa": 133, "percent_change_of_axes_for_1_percent_of_volume": {"a": 0.32, "c": 0.36}}, "ground_state": {"method": "r²SCAN", "program": "dft", "energy_above_hull_meV_per_atom": 39, "magnetic_order": "none"}, "notes_on_the_results": {"notes": ["Its harmonic spectrum, by frozen waves, has a mode of 16i cm⁻¹ at q = (0, 1/2, 1), so the crystal may distort at 0 K, and all of this is for the undistorted structure."]}, "run_times": {"this_property": ["r²SCAN relaxation in a fixed cell, 5 runs (16 atoms, 196 k-points): from 14 s (3 steps) to 24 s (5 steps) on 16 vCPUs (AMD EPYC), summing to 93 s.", "r²SCAN DFPT Γ-point phonons with their ground state, 3 runs (16 atoms, 49 k-points): 24 to 29 s each on 16 vCPUs (AMD EPYC), summing to 78 s.", "Together these used 46 vCPU-minutes."]}}